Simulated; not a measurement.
{"formula": "CaZrSi2O7", "space_group": "C2", "property": "Seebeck coefficient against doping and temperature", "of": {"carriers": "holes"}, "method": {"name": "Boltzmann equation at a constant relaxation time, on HSE06's bands with spin–orbit coupling, as our own script fitted them to its levels and r²SCAN's", "program": "The DFT code and BoltzTraP2 26.3.1"}, "notes": ["BoltzTraP2 interpolated the bands from 178 k-points that symmetry leaves distinct, and misses further points near the edges by about 1 meV.", "Each mass is that of one parabolic band with as many holes and the same conductivity or Seebeck coefficient.", "The values without an axis are for grains of all orientations side by side. In so low a symmetry the axes are the conductivity's principal ones, which are found anew at each doping and temperature.", "While one sign of carrier conducts, the coefficient depends on how the relaxation time changes with energy, and not on its length. The second set of values has scattering in proportion to the density of states, which in doped crystals missed measurements by more, nearly always falling short, and sometimes had the wrong sign.", "Doping only moves the Fermi level in the static crystal's bands, which is crude at 10²¹ per cm³. Phonon drag and polarons are left out, and whether the crystal can be so doped or so heated isn't calculated.", "The remaining notes are on the crystal's structure and ground state.", "The gap in r²SCAN is typically 20 to 30% too narrow, by our tests."], "caution": "Some of these results are doubtful; see the notes after them.", "values": {"net_doping_per_cm3": [1e+18, 1e+19, 1e+20, 1e+21], "seebeck_coefficient_microvolt_per_K": {"300 K": [712, 514, 318, 138], "600 K": [792, 594, 396, 202], "900 K": [833, 635, 437, 240]}, "seebeck_coefficient_with_scattering_by_density_of_states_microvolt_per_K": {"300 K": [646, 448, 253, 83], "600 K": [737, 539, 341, 150], "900 K": [789, 590, 392, 197]}, "seebeck_coefficient_by_axis_microvolt_per_K": {"best conducting": {"300 K": [718, 520, 324, 149], "600 K": [800, 602, 404, 209], "900 K": [835, 637, 438, 240]}, "second": {"300 K": [716, 518, 321, 136], "600 K": [784, 586, 388, 191], "900 K": [824, 625, 427, 230]}, "third": {"300 K": [694, 496, 299, 114], "600 K": [783, 585, 387, 198], "900 K": [843, 644, 447, 254]}}, "conductivity_over_relaxation_time_1e18_per_ohm_m_s": {"300 K": [0.0078, 0.078, 0.77, 6.7], "600 K": [0.0052, 0.052, 0.51, 4.6], "900 K": [0.0036, 0.036, 0.36, 3.3]}, "conductivity_over_relaxation_time_by_axis_1e18_per_ohm_m_s": {"best conducting": {"300 K": [0.011, 0.11, 1.1, 9.7], "600 K": [0.0077, 0.077, 0.76, 7.0], "900 K": [0.0055, 0.055, 0.55, 5.2]}, "second": {"300 K": [0.0074, 0.074, 0.73, 6.5], "600 K": [0.0048, 0.048, 0.47, 4.2], "900 K": [0.0032, 0.032, 0.32, 2.9]}, "third": {"300 K": [0.0053, 0.053, 0.52, 4.0], "600 K": [0.0031, 0.03, 0.3, 2.6], "900 K": [0.0021, 0.021, 0.21, 2.0]}}, "fermi_level_below_the_valence_band_top_eV": {"300 K": [-0.15, -0.09, -0.03, 0.05], "600 K": [-0.37, -0.25, -0.13, 0.0], "900 K": [-0.61, -0.43, -0.25, -0.07]}, "conductivity_mass_in_electron_masses": {"300 K": [3.6, 3.6, 3.7, 4.2], "600 K": [5.5, 5.5, 5.5, 6.1], "900 K": [7.8, 7.8, 7.8, 8.4]}, "seebeck_mass_in_electron_masses": {"300 K": [5.4, 5.4, 5.4, 5.4], "600 K": [5.0, 5.0, 5.0, 4.9], "900 K": [4.6, 4.6, 4.6, 4.5]}, "highest_power_factor_over_relaxation_time_1e10_W_per_m_K2_s": {"300 K": 13, "600 K": 19, "900 K": 19}, "doping_at_that_power_factor_per_cm3": {"300 K": 7e+20, "600 K": 1e+21, "900 K": 1e+21}, "seebeck_coefficient_at_that_power_factor_microvolt_per_K": {"300 K": 162, "600 K": 202, "900 K": 240}, "gap_of_these_bands_eV": 6.59}, "structure": {"cell": {"a": 6.855, "b": 8.675, "c": 4.69, "beta": 101.52}, "sites": [["Ca", "2a", 0, 0, 0], ["Zr", "2a", 0, 0.6084, 0], ["Si", "4c", 0.2132, 0.2858, 0.4186], ["O", "2b", 0, 0.2338, 0.5], ["O", "4c", 0.1247, 0.7929, 0.2802], ["O", "4c", 0.1909, 0.4469, 0.2366], ["O", "4c", 0.235, 0.6464, 0.7872]], "relaxed_in": "r²SCAN", "starting_structure": "a measured one from the Crystallography Open Database"}, "ground_state": {"method": "r²SCAN", "program": "dft", "energy_above_hull_meV_per_atom": 9, "magnetic_order": "none"}, "notes_on_the_results": {"notes": ["The bands are r²SCAN's, corrected by a fit to HSE06's own levels at 61 k-points. Near the edges the fit misses a point that is left out of it by about 2 meV, on average.", "The bands have a gap of 6.59 eV, against a gap of 5.36 eV in r²SCAN with spin–orbit coupling.", "Within 0.3 eV of their top, the valence bands have maxima at Γ (one valley), at the zone-boundary point k = (0, 0, 0.5) (one valley, 0.01 eV lower), at a point near k = (0.37, 0.29, −0.52) (4 valleys, 0.20 eV lower), at the zone-boundary point k = (0, 1, 0.5) (one valley, 0.25 eV lower) and further off at other points. Here k is in the reciprocal axes of the conventional cell. Valleys with a barrier of under 15 meV between them count as one.", "The highest power factor is sought among the dopings of 10¹⁷ to 10²¹ per cm³ that give the coefficient the carriers' own sign, and leave the Fermi level within 0.5 eV of the gap. At 600 and 900 K it is still rising at one of those limits."], "on_the_method": {"known_error": "In our only tests with gaps over 1 eV in r²SCAN, on three oxides and TiCoSb, whose gaps reach 2.2 eV, it fell short of all 14 measured coefficients, typically by a third."}}, "run_times": {"this_property": ["r²SCAN+SOC single point with band energies, 4 runs (11 atoms, 75 k-points): from 13 s (bands at 14 k-points) to 27 s (bands at 91 k-points) on 16 vCPUs (AMD EPYC), summing to 79 s.", "Gaussian-process model of a hybrid's correction to the bands, 3 runs: 2 to 4 s each on 4 vCPUs (Intel Xeon), summing to 8 s.", "HSE06+SOC single point with band energies, 2 runs (11 atoms, 36 k-points, light settings): 79 s (bands at 20 k-points) and 2.6 min (bands at 27 k-points) on 16 vCPUs (AMD EPYC).", "BoltzTraP2, band interpolation and Boltzmann transport (11 atoms, 22 bands, 178 irreducible k-points): 8 s on 4 vCPUs (Intel Xeon).", "BoltzTraP2, band interpolation and search for valleys (11 atoms, 22 bands, 178 irreducible k-points): 2 s on 4 vCPUs (Intel Xeon).", "Together these used 85 vCPU-minutes."]}}